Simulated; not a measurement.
{"material": "Y(0001) on YB₂(10−11) (aluminium diboride structure)", "family": "metal films on borides", "design": {"metal": "Y(0001)", "substrate": "YB2(10-11)"}, "interface": "Y(0001) on YB₂(10−11) (aluminium diboride structure)", "metal_structure": "hcp", "model": "A clean film on a clean face, at 0 K. It is strained to a common cell with at least six of its atoms to a layer, and never to a smaller one or a multiple of that, even where the two lattices match, so it usually meets the face at many different sites. The work of adhesion is the work to part them, or twice the metal's surface energy if that is less. The contact angle follows from it by the Young–Dupré equation.", "method": "r²SCAN+rVV10 with PAW at 450 eV, in the DFT code. The learned potential PET-MAD searched for the face's reconstruction and the film's placing, and DFT relaxed the lowest that it found, with the ceramic's lower half held and the film's outer layers rigid. There is no dipole correction. Each material's crystal and surface energy, and an insulator's band edges, were calculated once beforehand, and aren't among this design's timed runs.", "check_against_measurements": {"summary": "The work of adhesion was compared with published wetting, mostly read at second hand (Samsonov 1973, Passerone 2006 and 2007, and others). Nearly all is of liquid drops, whose works were divided by 0.78, the median ratio of the liquids' measured tensions to the calculated surface energies. On 18 pairs, changes were 1.21 J/m² off, against 1.36 for predicting none. All 18 were calculated to wet fully, though 13 were measured at over 90°, perhaps on oxidised faces. Each value is then twice the metal's surface energy, whatever the substrate. With one disputed pair, Cu on TiB₂, the method is no better than predicting no change. The height is unchecked. Those pairs are all on TiB₂, ZrB₂ and HfB₂, so the other borides are unchecked, as are films of Sb, Bi and compounds.", "properties": {"work of adhesion": {"bar": "missed, with an error in a change of 1.21 J/m² where at most 0.45 was allowed, and 55% of signs right where 80% were needed", "least_change_taken_as_resolved": "1.3 J/m²"}}}, "work_of_adhesion_J_per_m2": 2.42, "work_to_part_J_per_m2": 2.6, "work_to_part_before_sides_relax_J_per_m2": 3.23, "work_to_part_by_PET_MAD_J_per_m2": 2.34, "given_back_as_sides_relax_J_per_m2": {"film": 0.31, "ceramic": 0.33}, "contact_angle_degrees": 0, "metal_surface_energy_J_per_m2": 1.21, "ceramic_surface_energy_mean_of_both_faces_J_per_m2": 2.04, "first_layer_above_highest_ceramic_atom_angstrom": 2.25, "first_layer_to_nearest_ceramic_atom": {"Y–B": {"least_angstrom": 2.61, "mean_angstrom": 2.94, "film_atoms": 7, "film_atoms_near_the_least": 5, "near_means_within_angstrom": 0.35}, "Y–Y": {"least_angstrom": 2.94, "mean_angstrom": 3.23, "film_atoms": 7, "film_atoms_near_the_least": 5, "near_means_within_angstrom": 0.35}}, "in_the_top_angstrom_of_a_cell_of_the_bare_face": "1 Y and 2 B", "area_angstrom2": 79.0, "film_principal_strains": [-0.0109, -0.0196], "angle_as_laid_between_film_shortest_in_plane_bond_and_face_shortest_repeat_degrees": 11.0, "k_mesh": [3, 3, 1], "crystals": ["YB₂ is indexed in P6/mmm, with a = 3.294 Å, c = 3.857 Å, as DFT relaxed it. It started from the Crystallography Open Database's entry 1510853, which PET-MAD relaxed first."], "structure_relaxed_by_PET_MAD": {"cell_angstrom": [[1.863, -9.348, 0.0], [7.212, 6.232, 0.0], [0.0, 0.0, 29.385]], "elements": ["B", "B", "B", "B", "B", "Y", "Y", "Y", "Y", "Y", "B", "B", "B", "B", "B", "B", "B", "B", "B", "B", "Y", "Y", "Y", "Y", "Y", "B", "B", "B", "B", "B", "B", "B", "B", "B", "B", "Y", "Y", "Y", "Y", "Y", "B", "B", "B", "B", "B", "B", "B", "B", "B", "B", "Y", "Y", "Y", "Y", "Y", "B", "B", "B", "B", "B", "Y", "Y", "Y", "Y", "Y", "Y", "Y", "Y", "Y", "Y", "Y", "Y", "Y", "Y", "Y", "Y", "Y", "Y", "Y", "Y", "Y", "Y", "Y", "Y", "Y", "Y", "Y", "Y"], "positions_angstrom": [[6.786, 2.893, 5.525], [0.643, -0.222, 5.525], [3.576, -6.454, 5.525], [5.716, -0.222, 5.525], [4.646, -3.338, 5.525], [2.107, -4.208, 5.5], [3.177, -1.092, 5.5], [4.247, 2.024, 5.5], [8.249, -1.092, 5.5], [7.18, -4.208, 5.5], [6.774, 1.156, 6.014], [0.632, -1.96, 6.014], [1.702, 1.156, 6.014], [5.704, -1.96, 6.014], [4.635, -5.076, 6.014], [7.94, 0.756, 7.512], [1.797, -2.36, 7.512], [2.867, 0.756, 7.512], [6.87, -2.36, 7.512], [5.8, -5.476, 7.512], [6.402, 3.026, 7.958], [0.259, -0.09, 7.958], [3.192, -6.322, 7.958], [5.332, -0.09, 7.958], [4.262, -3.206, 7.958], [1.743, -4.082, 8.277], [2.813, -0.966, 8.277], [3.883, 2.15, 8.277], [7.885, -0.966, 8.277], [6.816, -4.082, 8.277], [2.808, -4.448, 9.87], [3.873, -1.33, 9.852], [4.95, 1.784, 9.842], [1.745, -7.565, 9.875], [6.03, 4.898, 9.847], [7.492, 0.901, 10.236], [1.355, -2.215, 10.217], [2.424, 0.912, 10.198], [6.427, -2.201, 10.206], [5.355, -5.316, 10.188], [2.797, -6.183, 10.632], [3.851, -3.07, 10.611], [4.922, 0.041, 10.598], [8.955, -3.06, 10.61], [6.017, 3.157, 10.591], [7.114, 2.773, 12.163], [0.987, -0.314, 12.137], [3.922, -6.551, 12.13], [5.984, -0.338, 12.144], [4.982, -3.447, 12.14], [2.437, -4.378, 12.57], [3.502, -1.248, 12.512], [4.603, 1.929, 12.471], [8.562, -1.228, 12.582], [7.57, -4.336, 12.46], [6.988, 1.024, 12.875], [0.909, -2.085, 12.841], [1.982, 1.089, 12.793], [5.963, -2.022, 12.784], [4.947, -5.1, 12.79], [8.704, -6.511, 14.941], [2.957, -9.642, 14.914], [7.119, -9.571, 14.96], [3.069, -15.738, 15.691], [4.845, -12.576, 15.591], [8.073, -12.801, 15.042], [4.505, -6.572, 14.925], [6.627, -7.335, 17.983], [8.39, -4.183, 18.014], [4.797, -10.404, 18.096], [8.333, -10.513, 18.175], [2.941, -13.526, 18.222], [6.586, -13.647, 18.197], [3.001, -7.359, 18.254], [8.384, -6.303, 21.043], [2.966, -9.419, 21.043], [6.59, -9.419, 21.043], [3.0, -15.651, 21.043], [4.795, -12.535, 21.043], [8.418, -12.535, 21.043], [4.761, -6.303, 21.043], [6.578, -7.342, 23.885], [8.373, -4.226, 23.885], [4.784, -10.458, 23.885], [8.407, -10.458, 23.885], [2.989, -13.573, 23.885], [6.612, -13.573, 23.885], [2.955, -7.342, 23.885]]}, "structure_relaxed_by_DFT": {"cell_angstrom": [[1.863, -9.348, 0.0], [7.212, 6.232, 0.0], [0.0, 0.0, 29.385]], "elements": ["B", "B", "B", "B", "B", "Y", "Y", "Y", "Y", "Y", "B", "B", "B", "B", "B", "B", "B", "B", "B", "B", "Y", "Y", "Y", "Y", "Y", "B", "B", "B", "B", "B", "B", "B", "B", "B", "B", "Y", "Y", "Y", "Y", "Y", "B", "B", "B", "B", "B", "B", "B", "B", "B", "B", "Y", "Y", "Y", "Y", "Y", "B", "B", "B", "B", "B", "Y", "Y", "Y", "Y", "Y", "Y", "Y", "Y", "Y", "Y", "Y", "Y", "Y", "Y", "Y", "Y", "Y", "Y", "Y", "Y", "Y", "Y", "Y", "Y", "Y", "Y", "Y", "Y"], "positions_angstrom": [[6.786, 2.893, 5.525], [0.643, -0.222, 5.525], [3.576, -6.454, 5.525], [5.716, -0.222, 5.525], [4.646, -3.338, 5.525], [2.107, -4.208, 5.5], [3.177, -1.092, 5.5], [4.247, 2.024, 5.5], [8.249, -1.092, 5.5], [7.18, -4.208, 5.5], [6.774, 1.156, 6.014], [0.632, -1.96, 6.014], [1.702, 1.156, 6.014], [5.704, -1.96, 6.014], [4.635, -5.076, 6.014], [7.94, 0.756, 7.512], [1.797, -2.36, 7.512], [2.867, 0.756, 7.512], [6.87, -2.36, 7.512], [5.8, -5.476, 7.512], [6.402, 3.026, 7.958], [0.259, -0.09, 7.958], [3.192, -6.322, 7.958], [5.332, -0.09, 7.958], [4.262, -3.206, 7.958], [1.743, -4.082, 8.277], [2.813, -0.966, 8.277], [3.883, 2.15, 8.277], [7.885, -0.966, 8.277], [6.816, -4.082, 8.277], [2.798, -4.448, 9.852], [3.865, -1.32, 9.831], [4.938, 1.786, 9.818], [1.734, -7.561, 9.854], [6.02, 4.903, 9.817], [7.486, 0.904, 10.195], [1.352, -2.212, 10.177], [2.416, 0.92, 10.158], [6.418, -2.194, 10.174], [5.348, -5.312, 10.158], [2.779, -6.174, 10.613], [3.85, -3.065, 10.608], [4.903, 0.056, 10.581], [8.937, -3.053, 10.594], [5.995, 3.164, 10.586], [7.066, 2.794, 12.101], [0.941, -0.302, 12.081], [3.871, -6.544, 12.081], [5.953, -0.313, 12.092], [4.943, -3.442, 12.098], [2.406, -4.332, 12.545], [3.472, -1.22, 12.481], [4.555, 1.936, 12.447], [8.533, -1.184, 12.557], [7.538, -4.318, 12.421], [6.953, 1.047, 12.819], [0.874, -2.068, 12.773], [1.925, 1.099, 12.744], [5.957, -1.989, 12.742], [4.904, -5.1, 12.752], [8.693, -6.533, 14.839], [3.003, -9.675, 14.827], [7.149, -9.612, 14.868], [3.129, -15.805, 15.685], [4.8, -12.638, 15.616], [7.898, -12.914, 14.829], [4.493, -6.642, 14.821], [6.592, -7.398, 17.798], [8.317, -4.214, 17.814], [4.765, -10.447, 18.044], [8.298, -10.592, 18.109], [2.878, -13.573, 18.172], [6.534, -13.729, 18.099], [2.984, -7.438, 18.183], [8.345, -6.355, 20.918], [2.928, -9.471, 20.918], [6.551, -9.471, 20.918], [2.962, -15.703, 20.918], [4.756, -12.587, 20.918], [8.38, -12.587, 20.918], [4.722, -6.355, 20.918], [6.539, -7.394, 23.76], [8.334, -4.278, 23.76], [4.745, -10.51, 23.76], [8.368, -10.51, 23.76], [2.95, -13.626, 23.76], [6.574, -13.626, 23.76], [2.916, -7.394, 23.76]]}, "work_of_adhesion_is_capped": "The calculated work to part is larger than the metal's own work of cohesion, so the work of adhesion is the latter. The work to part is the interface's, and a margin of under about 0.1 J/m² doesn't settle which would break first.", "notes_on_the_results": {"warnings": ["The ceramic's top, from which the height is taken, is at its highest B, and 0.21 Å above the bare face's. Of the atoms in its outer 1 Å, 5 of 10 B have risen by 0.17 to 0.25 Å and 3 of 5 Y have sunk by 0.13 to 0.19 Å. The rest have kept their heights within 0.1 Å."]}, "run_times": ["search of a film's placings with PET-MAD (88 atoms): 41 s on 16 vCPUs (AMD EPYC).", "r²SCAN+rVV10 relaxation of a slab, 5 runs (28 to 88 atoms): 29 to 623 s each on 16 vCPUs (Intel Xeon)."]}